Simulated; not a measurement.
{"step": "CH3CH2CH2CH* → CH3CH2CH2C* + H*", "face": "tetragonal MoSi₂(110)", "about": "Part of a network of reactions for the thermal atomic layer deposition of MoSi2 on itself. The slab was cut from the crystal at rev-vdW-DF2's lattice (a = 3.215, c = 7.867 Å), and is 6.8 Å thick, with its lowest 50% of atoms held and Mo and Si outermost. In rev-vdW-DF2 its surface energy is 8% above that of the lowest face that was tried, (112), at chemical potentials midway between those of the film's equilibria with its two neighbouring solids. In rev-vdW-DF2's tests of this slab with Cl, CO and an adatom, a finer k-mesh than the energies' moved an energy of adsorption by up to 0.005 eV (0.2%), a wider cell (where the site was the same) by 0.007 eV (0.3%), and more held layers by 0.04 eV (2.1%), where the percentages are of those energies' mean size. The film is taken to be this form of the crystal, though it may grow in another, or be amorphous.", "method": "Plane-wave PAW DFT in our DFT code. rev-vdW-DF2 made the structures and vibrations, from starts that learned potentials proposed, and r²SCAN+rVV10, optB88-vdW and RPBE are single points on those structures. optB88-vdW is close kin to rev-vdW-DF2, so their agreement shows little, and RPBE has no dispersion, so it binds large fragments too weakly. A star marks what is adsorbed. Each fragment is alone in its cell on a clean face, where a film that grows is crowded and rough. Energies are electronic, with no zero-point energy unless they say so. The slab is Mo28Si56, with its lowest 42 atoms held, in a cell of 1.25 nm² by 25 Å, with a dipole correction. Its k-mesh is 2×2 shifted for structures and 3×3 for energies, which are extrapolated from a Gaussian smearing of 0.2 eV. Each energy had a search for lower electronic states. rev-vdW-DF2's also tested for a magnet, and the other methods have spin only where it found one. Wavenumbers are with the slab held still, so by the reduced mass the stretch of a bond to one of its atoms is too low, by up to about half where that atom is much the lighter. Reactants and products are each at their lowest found, and apart, from runs that aren't among those timed here. Atoms count as bonded within 1.22 times the sum of their covalent radii plus 0.1 Å, and hollows of different stacking aren't told apart.", "search": "The learned potential PET-MAD began 18 scans and 40 guesses with the bonds half made, and refined the lowest, which it also tried at 24 other places. Another learned potential climbed from 32 copies of the lowest tops. DFT tried 4 of the lowest paths, and a lower one may exist. Moves between sites and conformers are taken to be faster than the step. One calculator jumped between all these structures, which is the likely cause of any warning on its trajectory's energy.", "known_errors": ["Against 15 barriers of small molecules on Ru, Rh, Ir and NiAl, derived from measurements (three are those of functionals that match molecular beams, one of them RPBE), the mean absolute error was 0.41 eV (46% of the mean size) in rev-vdW-DF2, 0.50 (55%) in r²SCAN+rVV10, 0.35 (39%) in optB88-vdW and 0.16 (18%) in RPBE. On average rev-vdW-DF2 put the 7 from the gas 0.56 eV (77%) too low, the 5 splittings on the surface 0.29 eV (31%) too low and the 3 recombinations 0.28 eV (22%) too high. In rev-vdW-DF2, 29 differences between them of over 0.2 eV (0.87 on average) were 58% off, and 86% had the right sign. So rev-vdW-DF2 missed our pass mark (0.2 eV and 25%, with differences under 50% off and 85% right in sign). RPBE met it. Trends between faces are barely tested. No measured case had a halogen, a precursor or a large ligand, or was on Mo or a silicide.", "A random 162 steps were searched again on PET-MAD alone, about three times as hard and from another seed. In rev-vdW-DF2 its top was over 0.1 eV lower (about 14% of a typical barrier) in 24, and that much higher in 11. Only 10 of the lower ones were converged saddles that lead to the products, and those were at most 0.5 eV lower.", "As a test of the program alone, VASP made r²SCAN+rVV10 single points on the same structures for 1099 steps of smaller fragments without spin. Its barriers differed from our DFT code's by a mean 0.004 eV (0.6% of their mean size), and by at most 0.03."], "outcome": "The top is a saddle that was converged on DFT's forces, with a negative curvature along its mode. DFT relaxations from its two sides gave the structures before and after it. Those could stop at 0.05 eV/Å, so either may be a shelf and no true minimum.", "top_above_the_reactants_eV": {"rev-vdW-DF2": 0.24, "r²SCAN+rVV10": 0.29, "optB88-vdW": 0.24, "RPBE": 0.3, "range": "0.06 eV, 22% of their mean size (0.05 eV without RPBE)"}, "reaction_energy_eV": {"rev-vdW-DF2": -0.44, "r²SCAN+rVV10": -0.52, "optB88-vdW": -0.48, "RPBE": -0.24, "range": "0.28 eV, 67% of their mean size (0.08 eV without RPBE)", "signs": "agree"}, "rates": {"about": "By transition-state theory, at kT/h over the highest in free energy of the top and the two sides, with no tunnelling, diffusion or count of equivalent paths. Where two fragments meet, a constant is per site, and is to be multiplied by both coverages. The adsorbate's atoms vibrate harmonically on a rigid slab, with imaginary modes and those under 50 cm⁻¹ raised to that, which understates the entropy of what is loosely bound.", "°C": [200, 300, 400], "forward": {"rev-vdW-DF2_zero_point_change_to_the_top_eV": -0.11, "rev-vdW-DF2_prefactor_over_the_top_at_300_°C_per_s": "8.8e+12", "log10_rate_constant_per_s": {"rev-vdW-DF2": [11.5, 11.8, 12.0], "r²SCAN+rVV10": [11.0, 11.4, 11.7], "optB88-vdW": [11.5, 11.8, 12.1], "RPBE": [10.9, 11.3, 11.6], "range": [0.6, 0.5, 0.5], "range_without_RPBE": [0.5, 0.4, 0.4]}}, "backward": {"rev-vdW-DF2_zero_point_change_to_the_top_eV": -0.01, "rev-vdW-DF2_prefactor_over_the_top_at_300_°C_per_s": "7.6e+12", "log10_rate_constant_per_s": {"rev-vdW-DF2": [5.6, 6.9, 7.8], "r²SCAN+rVV10": [4.3, 5.8, 6.9], "optB88-vdW": [5.3, 6.7, 7.6], "RPBE": [7.1, 8.2, 8.9], "range": [2.8, 2.4, 2.0], "range_without_RPBE": [1.3, 1.1, 0.9]}}}, "in_rev-vdW-DF2": {"apart": {"CH3CH2CH2CH*": "C to 1 Mo and 2 Si; H to 1 Mo (×2)", "CH3CH2CH2C*": "C to 2 Mo and 2 Si; H to 1 Mo", "H*": "H to 1 Mo"}, "along_the_path": {"before": {"eV_against_the_top_on_the_structures_mesh": -0.16, "parting_C1–H2_Å": 1.21, "bonded": "C to 1 Mo and 2 Si; H to 1 Mo (×2)"}, "top": {"eV_against_the_top_on_the_structures_mesh": 0.0, "parting_C1–H2_Å": 1.58, "bonded": "C to 1 Mo and 2 Si; H to 1 Mo"}, "after": {"eV_against_the_top_on_the_structures_mesh": -0.56, "parting_C1–H2_Å": 2.94, "bonded": "C to 2 Mo and 2 Si; H to 1 Mo"}}, "at_the_top": {"bonds_to_the_slab_Å": {"C1–Si(s)": [1.9, 1.91], "C1–Mo(s)": [2.39], "H2–Mo(s)": [1.78]}, "own_bonds_Å": {"C1–C3": 1.53, "C3–C6": 1.54, "C6–C9": 1.52}, "bader_charge_e": -1.54, "bader_charges_e": {"C1": -1.43, "C3": 0.07, "C6": 0.05, "C9": 0.02}, "work_function_eV": {"clean": 4.45, "with_it": 4.13}, "d_band_centre_of_the_bonded_atoms_when_clean_eV": -0.11, "largest_move_of_a_slab_atom_Å": 0.11, "wavenumbers_cm-1": "814i 63 97 124 147 208 252 367 419 463 526 563 734 856 884 990 1042 1060 1096 1176 1224 1279 1301 1361 1395 1426 1438 1444 1748 2649 2903 2925 2936 2950 2987 3005", "structure_Å": "C1 0.00 0.00 1.29; H2 -0.28 -1.52 1.65; C3 0.19 0.33 2.77; H4 -0.59 -0.17 3.37; H5 1.15 -0.11 3.10; C6 0.16 1.83 3.07; H7 0.88 2.07 3.87; H8 0.57 2.40 2.19; C9 -1.22 2.36 3.44; H10 -1.24 3.45 3.51; H11 -1.53 1.95 4.42; H12 -1.98 2.05 2.71; Si(s) 1.40 0.10 0.00; Si(s) -1.29 0.61 0.03; Mo(s) -0.38 -1.92 -0.08"}}, "run_times": ["a search for a fragment's poses with the learned potential PET-MAD (96 atoms): 542 s on 16 vCPUs (Intel Xeon).", "a search for a step's saddles with the learned potential PET-MAD (96 atoms): 495 s on 16 vCPUs (Intel Xeon).", "rev-vdW-DF2 search for a saddle and its ends in our DFT code, with the learned potential PET-MAD choosing the steps, 2 runs (96 atoms): 286 to 1,481 s each on 16 vCPUs (AMD EPYC, Intel Xeon).", "rev-vdW-DF2 relaxation of a slab in our DFT code (84 atoms): 23 s on 16 vCPUs (AMD EPYC).", "rev-vdW-DF2 single point on a slab in our DFT code, with a search for lower electronic states, 3 runs (84 to 96 atoms): 23 to 639 s each on 16 vCPUs (AMD EPYC, Intel Xeon).", "r²SCAN+rVV10 single point on a slab in our DFT code, with a search for lower electronic states, 2 runs (84 to 96 atoms): 89 to 144 s each on 16 vCPUs (AMD EPYC).", "optB88-vdW single point on a slab in our DFT code, with a search for lower electronic states, 2 runs (84 to 96 atoms): 34 to 58 s each on 16 vCPUs (AMD EPYC, Intel Xeon).", "RPBE single point on a slab in our DFT code, with a search for lower electronic states, 2 runs (84 to 96 atoms): 37 to 63 s each on 16 vCPUs (AMD EPYC, Intel Xeon).", "searches for saddles and their ends with a learned potential, and not DFT (96 atoms): 25 s on one shared H100.", "rev-vdW-DF2 force constants of an adsorbate by finite differences in our DFT code, 2 runs (96 atoms): 684 to 844 s each on 16 vCPUs (AMD EPYC, Intel Xeon)."]}